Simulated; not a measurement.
{"formula": "Na3AuCl6", "space_group": "P2_1/c", "property": "electric field gradients and quadrupole couplings", "method": {"name": "r²SCAN+rVV10", "program": "dft", "known_error": "These runs use's own PAW data, which differ from the ground state's."}, "notes": ["The gradients are for atoms at rest. Vzz is the tensor's principal value of largest size. A coupling is the size of eQVzz/h, for the isotope's tabulated quadrupole moment Q (Stone, IAEA, INDC(NDS)-0833, 2021). A site's number counts its element's sites in the structure's order.", "Spin–orbit coupling is left out, which can move the gradients at and beside Au. In our tests it moved some heavy elements' by next to nothing, and Bi's in Bi₂Se₃ by over half.", "The remaining notes are on the crystal's structure and ground state.", "In our tests on compounds of Rh, Ir, Pd, Pt or Au with oxygen or a halogen, the gap in r²SCAN+rVV10 was typically 30 to 50% narrower than HSE06's, which may itself be too wide."], "caution": "Some of these results are doubtful; see the notes after them.", "values": {"sites": {"Na1": {"Vzz_1e21_V_per_m2": -1.27, "asymmetry": 0.05, "isotope": "23Na", "quadrupole_coupling_size_MHz": 3.18, "highest_NQR_line_MHz": 1.59}, "Na2": {"Vzz_1e21_V_per_m2": 0.75, "asymmetry": 0.97, "isotope": "23Na", "quadrupole_coupling_size_MHz": 1.88, "highest_NQR_line_MHz": 1.08}, "Au": {"Vzz_1e21_V_per_m2": 3.77, "asymmetry": 0.8, "Vzz_axis": "towards a neighbouring Cl", "isotope": "197Au", "quadrupole_coupling_size_MHz": 49.8, "highest_NQR_line_MHz": 27.4}, "Cl1": {"Vzz_1e21_V_per_m2": 0.92, "asymmetry": 0.82, "isotope": "35Cl", "quadrupole_coupling_size_MHz": 1.82, "highest_NQR_line_MHz": 1.01}, "Cl2": {"Vzz_1e21_V_per_m2": 27.6, "asymmetry": 0.13, "isotope": "35Cl", "quadrupole_coupling_size_MHz": 54.5, "highest_NQR_line_MHz": 27.3}, "Cl3": {"Vzz_1e21_V_per_m2": 26.4, "asymmetry": 0.02, "isotope": "35Cl", "quadrupole_coupling_size_MHz": 52.2, "highest_NQR_line_MHz": 26.1}}}, "structure": {"cell": {"a": 4.265, "b": 7.908, "c": 14.461, "beta": 101.63}, "sites": [["Na", "2a", 0, 0, 0], ["Na", "4e", 0.3626, 0.2196, 0.7439], ["Au", "2d", 0.5, 0, 0.5], ["Cl", "4e", 0.0907, 0.5313, 0.6917], ["Cl", "4e", 0.2295, 0.567, 0.1177], ["Cl", "4e", 0.4584, 0.7247, 0.446]], "relaxed_in": "r²SCAN+rVV10", "starting_structure": "a calculated one from the Alexandria database"}, "ground_state": {"method": "r²SCAN+rVV10", "program": "dft", "energy_above_hull_meV_per_atom": 44, "magnetic_order": "none"}, "notes_on_the_results": {"notes": ["By Löwdin's projections in the DFT code, Au's d orbitals hold 9.25 electrons, and dxy + dx²−y² − (dxz + dyz)/2 − dz² is +0.29, with z along the axis of Vzz. These counts move charge from anions to cations, so they compare only between sites with like neighbours, and to about 0.03 electron. A positive imbalance makes Vzz more positive, but uneven p orbitals, which aren't counted, often outweigh it.", "The gradient at Au is less sure than the known error says. Those of linear gold(I) were 11 to 38% too small, and those of square-planar gold(III) up to 1.9 mm/s off, most of all where the measured one is near zero.", "Where the asymmetry is near 1, Vzz's sign and axis say little."]}, "run_times": {"this_property": ["r²SCAN+rVV10 single point with electric field gradients (20 atoms, 84 k-points): 52 s on 4 vCPUs (Intel Xeon).", "r²SCAN+rVV10 single point (20 atoms, 84 k-points): 21 s on 16 vCPUs (Intel Xeon).", "Together these used 9.1 vCPU-minutes."]}}